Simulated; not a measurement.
{"formula": "C13H9Cl2N5O2S", "space_group": "P-1", "property": "effective masses", "method": {"name": "r²SCAN+rVV10 without spin–orbit coupling or phonons, as the bare bands' conductivity masses, averaged over each edge's carriers at 300 K", "program": "The DFT code and BoltzTraP2 26.3.1"}, "notes": ["A carrier's mass is the harmonic mean over directions.", "The distance to the next band is the least at one k-point, among the states within 0.1 eV of the edge.", "A density-of-states mass gives the effective density of states at 300 K, and can lie under the conductivity mass where a band isn't parabolic.", "Values are capped at 50 mₑ. A heavier mass is only rough, and the interpolation's noise can make it far too light.", "Coordinates of k are in the reciprocal axes of the conventional cell.", "The remaining notes are on the crystal's structure and ground state.", "In a crystal of molecules, the gap in r²SCAN+rVV10 was typically 35 to 45% narrower than by G₀W₀ in our tests."], "caution": "Some of these results are doubtful; see the notes after them.", "structure": {"cell": {"a": 7.427, "b": 8.394, "c": 12.808, "alpha": 89.16, "beta": 84.23, "gamma": 64.5}, "sites": [["C", "2i", 0.0295, 0.2348, 0.0153], ["C", "2i", 0.0482, 0.2963, 0.9146], ["C", "2i", 0.1818, 0.1902, 0.0802], ["C", "2i", 0.2239, 0.3139, 0.8805], ["C", "2i", 0.2616, 0.1598, 0.3683], ["C", "2i", 0.3327, 0.9576, 0.6976], ["C", "2i", 0.3359, 0.279, 0.3331], ["C", "2i", 0.3546, 0.2076, 0.0452], ["C", "2i", 0.3763, 0.2694, 0.9459], ["C", "2i", 0.379, 0.7172, 0.4627], ["C", "2i", 0.3907, 0.9813, 0.371], ["C", "2i", 0.4047, 0.0799, 0.6635], ["C", "2i", 0.4608, 0.7791, 0.6986], ["H", "2i", 0.1037, 0.2043, 0.3937], ["H", "2i", 0.1287, 0.2825, 0.6446], ["H", "2i", 0.1618, 0.144, 0.1579], ["H", "2i", 0.1742, 1.0045, 0.7229], ["H", "2i", 0.2341, 0.4173, 0.3316], ["H", "2i", 0.4024, 0.6854, 0.7241], ["H", "2i", 0.4725, 0.1726, 0.0964], ["H", "2i", 0.5103, 0.2845, 0.9182], ["H", "2i", 0.4759, 0.3386, 0.5082], ["O", "2i", 0.0941, 0.5623, 0.741], ["O", "2i", 0.4602, 0.3907, 0.7519], ["N", "2i", 0.0923, 0.7613, 0.4202], ["N", "2i", 0.1255, 0.8893, 0.3807], ["N", "2i", 0.2465, 0.6516, 0.4725], ["N", "2i", 0.2684, 0.2617, 0.6631], ["N", "2i", 0.3069, 0.8645, 0.4069], ["S", "2i", 0.2626, 0.3984, 0.7559], ["Cl", "2i", 0.1412, 0.6559, 0.1642], ["Cl", "2i", 0.1842, 0.7871, 0.9383]], "relaxed_in": "r²SCAN+rVV10", "starting_structure": "a measured one from the Crystallography Open Database"}, "values": {"electron_mass_mₑ": 8.8, "electron_masses_by_direction_mₑ": {"at 10° from b": 4.9, "at 18° from [101]": 10, "at 18° from [10−1]": 26}, "electron_density_of_states_mass_mₑ": 6.5, "effective_density_of_conduction_states_at_300_K_per_cm3": 4.2e+20, "conduction_bottom_at": "zone-boundary point k = (0.5, 0, 0.5)", "distance_to_the_next_conduction_band_eV": 0.01, "hole_mass_mₑ": 3.3, "hole_masses_by_direction_mₑ": {"at 9° from the normal to the ac plane": 1.9, "at 9° from a": 2.6, "normal to the ab plane": "over 50"}, "hole_density_of_states_mass_mₑ": 3.6, "effective_density_of_valence_states_at_300_K_per_cm3": 1.7e+20, "valence_top_at": "zone-boundary point k = (0.5, 0.5, 0.5)", "distance_to_the_next_valence_band_eV": 0.08}, "ground_state": {"method": "r²SCAN+rVV10", "program": "dft", "energy_above_hull_meV_per_atom": 370, "magnetic_order": "none"}, "notes_on_the_results": {"notes": ["Holes, whose edge lies at the zone-boundary point k = (0.5, 0.5, 0.5): 1.93 mₑ at 9° from the normal to the ac plane, 2.58 at 9° from a and 510 normal to the ab plane, with a harmonic mean of 3.30. Their density-of-states mass, with all bands and valleys, is 3.61 mₑ. At the edge's own wavevector, the next band lies 0.17 eV lower. Among the states within 0.1 eV of the edge, that vertical distance falls to about 0.08 eV.", "HSE06 puts the conduction bottom at zone-boundary point k = (0.5, 0, 0), so the electrons' masses may differ from these."], "on_the_method": {"known_error": "We have no test on crystals of molecules or on bands as narrow as its electrons' and holes', whose masses depend strongly on the functional, and whose real carriers often hop as small polarons."}}, "run_times": {"this_property": ["r²SCAN+rVV10 single point with band energies, 5 runs (64 atoms, 18 k-points): from 10 s (bands at 7 k-points) to 84 s (bands at 320 k-points) on 16 vCPUs, summing to 3.3 min.", "BoltzTraP2, band interpolation and Boltzmann transport (64 atoms, 8 bands, 301 irreducible k-points): 5 s on 4 vCPUs (AMD EPYC).", "Together these used 53 vCPU-minutes."]}}